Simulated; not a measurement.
{"series": "Ions by the loss of X from SnX2, in the gas", "what_changes": "the ligand X", "about": "These values are gathered from the members' own records, and the series may have further members that aren't given here. A pair of members is compared in the methods that have both. The methods disagree on it if two put it in opposite orders, each by more than any stated margin, and it's otherwise too close to tell if one is within that margin. Signs are counted likewise. A percentage is null where the mean size is within the margin. Agreement between methods doesn't show that they're right.", "quantities": [{"quantity": "the threshold at 0 K of dissociative attachment, with the electron on what is lost, in eV", "methods_and_checks": ["A threshold is the least energy that an electron has to bring for the parts at rest, with no barrier or resonance calculated, and a negative one means that the step gives out energy. Single points in PySCF, in a triple-zeta basis with diffuse functions (quadruple zeta for CCSD(T)), on ωB97X-D3(BJ) structures, with a shared spin–orbit shift and, unless the value is vertical, zero-point energy. A member may never have been made. Each ion has the lowest form that any start reached. Other isomers weren't searched for, and may lie lower. Thresholds of attachment aren't checked against measurements."], "members": [{"member": "e⁻ + SnCp2 → SnCp + Cp⁻ (X = Cp)", "ωB97M-V": 0.94, "PBE0-D3(BJ)": 0.97, "r²SCAN-D4": 0.93, "B2GP-PLYP-D3(BJ)": 1.05}, {"member": "e⁻ + Sn(MeCp)2 → Sn(MeCp) + MeCp⁻ (X = MeCp, methylcyclopentadienyl)", "ωB97M-V": 1.07, "PBE0-D3(BJ)": 1.08, "r²SCAN-D4": 1.01, "B2GP-PLYP-D3(BJ)": 1.21}, {"member": "e⁻ + Sn(allyl)2 → Sn(allyl) + allyl⁻ (X = allyl, allyl)", "ωB97M-V": 1.33, "PBE0-D3(BJ)": 1.31, "r²SCAN-D4": 1.23, "B2GP-PLYP-D3(BJ)": 1.37, "CCSD(T)": 1.41}, {"member": "e⁻ + SnH2 → SnH + H⁻ (X = H)", "ωB97M-V": 1.82, "PBE0-D3(BJ)": 1.91, "r²SCAN-D4": 1.84, "B2GP-PLYP-D3(BJ)": 1.99, "CCSD(T)": 1.86}, {"member": "e⁻ + SnMe2 → SnMe + CH3⁻ (X = Me)", "ωB97M-V": 2.31, "PBE0-D3(BJ)": 2.37, "r²SCAN-D4": 2.29, "B2GP-PLYP-D3(BJ)": 2.36, "CCSD(T)": 2.31}, {"member": "e⁻ + SnEt2 → SnEt + C2H5⁻ (X = Et)", "ωB97M-V": 2.39, "PBE0-D3(BJ)": 2.46, "r²SCAN-D4": 2.37, "B2GP-PLYP-D3(BJ)": 2.47, "CCSD(T)": 2.42}, {"member": "e⁻ + Sn(vinyl)2 → Sn(vinyl) + C2H3⁻ (X = vinyl, vinyl)", "ωB97M-V": 2.1, "PBE0-D3(BJ)": 2.2, "r²SCAN-D4": 2.13, "B2GP-PLYP-D3(BJ)": 2.23, "CCSD(T)": 2.15}, {"member": "e⁻ + Sn(SiH3)2 → Sn(SiH3) + SiH3⁻ (X = SiH3, silyl)", "ωB97M-V": 0.78, "PBE0-D3(BJ)": 0.88, "r²SCAN-D4": 0.8, "B2GP-PLYP-D3(BJ)": 0.99, "CCSD(T)": 0.82}, {"member": "e⁻ + SnF2 → SnF + F⁻ (X = F)", "ωB97M-V": 1.88, "PBE0-D3(BJ)": 1.88, "r²SCAN-D4": 1.97, "B2GP-PLYP-D3(BJ)": 1.85, "CCSD(T)": 1.92}, {"member": "e⁻ + SnCl2 → SnCl + Cl⁻ (X = Cl)", "ωB97M-V": 0.33, "PBE0-D3(BJ)": 0.4, "r²SCAN-D4": 0.4, "B2GP-PLYP-D3(BJ)": 0.4, "CCSD(T)": 0.37}, {"member": "e⁻ + SnBr2 → SnBr + Br⁻ (X = Br)", "ωB97M-V": 0.01, "PBE0-D3(BJ)": 0.1, "r²SCAN-D4": 0.09, "B2GP-PLYP-D3(BJ)": 0.13, "CCSD(T)": 0.03}, {"member": "e⁻ + SnI2 → SnI + I⁻ (X = I)", "ωB97M-V": -0.41, "PBE0-D3(BJ)": -0.28, "r²SCAN-D4": -0.34, "B2GP-PLYP-D3(BJ)": -0.21, "CCSD(T)": -0.38}, {"member": "e⁻ + Sn(NH2)2 → Sn(NH2) + NH2⁻ (X = NH2, amido)", "ωB97M-V": 2.55, "PBE0-D3(BJ)": 2.58, "r²SCAN-D4": 2.55, "B2GP-PLYP-D3(BJ)": 2.56, "CCSD(T)": 2.51}, {"member": "e⁻ + Sn(NMe2)2 → Sn(NMe2) + NMe2⁻ (X = NMe2, dimethylamido)", "ωB97M-V": 2.05, "PBE0-D3(BJ)": 2.01, "r²SCAN-D4": 1.94, "B2GP-PLYP-D3(BJ)": 2.11, "CCSD(T)": 2.11}, {"member": "e⁻ + Sn(NEtMe)2 → Sn(NEtMe) + NEtMe⁻ (X = NEtMe, ethylmethylamido)", "ωB97M-V": 1.97, "PBE0-D3(BJ)": 1.92, "r²SCAN-D4": 1.85, "B2GP-PLYP-D3(BJ)": 2.03}, {"member": "e⁻ + Sn(hmds)2 → Sn(hmds) + hmds⁻ (X = hmds, bis(trimethylsilyl)amido)", "ωB97M-V": 0.79, "PBE0-D3(BJ)": 0.83, "r²SCAN-D4": 0.69, "B2GP-PLYP-D3(BJ)": 0.9}, {"member": "e⁻ + Sn(OH)2 → Sn(OH) + OH⁻ (X = OH, hydroxo)", "ωB97M-V": 2.38, "PBE0-D3(BJ)": 2.4, "r²SCAN-D4": 2.43, "B2GP-PLYP-D3(BJ)": 2.36, "CCSD(T)": 2.37}, {"member": "e⁻ + Sn(OMe)2 → Sn(OMe) + OCH3⁻ (X = OMe, methoxo)", "ωB97M-V": 2.01, "PBE0-D3(BJ)": 1.96, "r²SCAN-D4": 1.98, "B2GP-PLYP-D3(BJ)": 2.07, "CCSD(T)": 2.07}, {"member": "e⁻ + Sn(OtBu)2 → Sn(OtBu) + OtBu⁻ (X = OtBu, tert-butoxo)", "ωB97M-V": 1.79, "PBE0-D3(BJ)": 1.75, "r²SCAN-D4": 1.72, "B2GP-PLYP-D3(BJ)": 1.85}, {"member": "e⁻ + Sn(SH)2 → Sn(SH) + SH⁻ (X = SH, sulfanyl)", "ωB97M-V": 0.81, "PBE0-D3(BJ)": 0.91, "r²SCAN-D4": 0.88, "B2GP-PLYP-D3(BJ)": 0.93, "CCSD(T)": 0.83}, {"member": "e⁻ + Sn(O2CH)2 → Sn(O2CH) + O2CH⁻ (X = O2CH, formato)", "ωB97M-V": 0.81, "PBE0-D3(BJ)": 0.73, "r²SCAN-D4": 0.8, "B2GP-PLYP-D3(BJ)": 0.8, "CCSD(T)": 0.84}, {"member": "e⁻ + Sn(OAc)2 → Sn(OAc) + OAc⁻ (X = OAc, acetato)", "ωB97M-V": 1.03, "PBE0-D3(BJ)": 0.96, "r²SCAN-D4": 1.03, "B2GP-PLYP-D3(BJ)": 1.02}, {"member": "e⁻ + Sn(acac)2 → Sn(acac) + acac⁻ (X = acac, acetylacetonato)", "ωB97M-V": 0.92, "PBE0-D3(BJ)": 0.78, "r²SCAN-D4": 0.84, "B2GP-PLYP-D3(BJ)": 0.93}, {"member": "e⁻ + Sn(Me-amd)2 → Sn(Me-amd) + Me-amd⁻ (X = Me-amd, N,N'-dimethylacetamidinato)", "ωB97M-V": 1.43, "PBE0-D3(BJ)": 1.4, "r²SCAN-D4": 1.35, "B2GP-PLYP-D3(BJ)": 1.49}, {"member": "e⁻ + Sn(dmae)2 → Sn(dmae) + dmae⁻ (X = dmae, 2-dimethylaminoethoxo)", "ωB97M-V": 2.33, "PBE0-D3(BJ)": 2.18, "r²SCAN-D4": 2.17, "B2GP-PLYP-D3(BJ)": 2.36}, {"member": "e⁻ + Sn(dmamp)2 → Sn(dmamp) + dmamp⁻ (X = dmamp, 1-dimethylamino-2-methyl-2-propoxo)", "ωB97M-V": 2.15, "PBE0-D3(BJ)": 1.99, "r²SCAN-D4": 1.97, "B2GP-PLYP-D3(BJ)": 2.16}], "agreement": {"margin": 0.05, "all methods": {"on_each_member's_sign": {"agree": 25, "disagree": 0, "too_close_to_tell": 1}, "on_each_pair's_order": {"agree": 289, "disagree": 7, "too_close_to_tell": 29}}, "PBE0-D3(BJ) against ωB97M-V": {"on_each_member's_sign": {"agree": 25, "disagree": 0, "too_close_to_tell": 1}, "on_each_pair's_order": {"agree": 295, "disagree": 2, "too_close_to_tell": 28}, "mean_difference": 0.00423, "mean_absolute_difference_as_percent_of_the_mean_size": 4.6, "mean_absolute_difference_in_changes_between_members_as_percent_of_their_mean_size": 10.3}, "r²SCAN-D4 against ωB97M-V": {"on_each_member's_sign": {"agree": 25, "disagree": 0, "too_close_to_tell": 1}, "on_each_pair's_order": {"agree": 297, "disagree": 1, "too_close_to_tell": 27}, "mean_difference": -0.025, "mean_absolute_difference_as_percent_of_the_mean_size": 4.3, "mean_absolute_difference_in_changes_between_members_as_percent_of_their_mean_size": 9.6}, "B2GP-PLYP-D3(BJ) against ωB97M-V": {"on_each_member's_sign": {"agree": 25, "disagree": 0, "too_close_to_tell": 1}, "on_each_pair's_order": {"agree": 299, "disagree": 2, "too_close_to_tell": 24}, "mean_difference": 0.0708, "mean_absolute_difference_as_percent_of_the_mean_size": 5.2, "mean_absolute_difference_in_changes_between_members_as_percent_of_their_mean_size": 8.2}, "CCSD(T) against ωB97M-V": {"on_each_member's_sign": {"agree": 15, "disagree": 0, "too_close_to_tell": 1}, "on_each_pair's_order": {"agree": 114, "disagree": 0, "too_close_to_tell": 6}, "mean_difference": 0.0306, "mean_absolute_difference_as_percent_of_the_mean_size": 2.5, "mean_absolute_difference_in_changes_between_members_as_percent_of_their_mean_size": 3.0}}}, {"quantity": "the threshold at 0 K of dissociative ionisation, in eV", "methods_and_checks": ["A threshold is the least energy that an electron has to bring for the parts at rest, with no barrier or resonance calculated, and a negative one means that the step gives out energy. Single points in PySCF, in a triple-zeta basis with diffuse functions (quadruple zeta for CCSD(T)), on ωB97X-D3(BJ) structures, with a shared spin–orbit shift and, unless the value is vertical, zero-point energy. A member may never have been made. Each ion has the lowest form that any start reached. Other isomers weren't searched for, and may lie lower. The check that follows covers only the members that are marked as within it. On 16 measured thresholds of dissociative ionisation (of halomethanes, three hydrides and three carbonyls), ωB97M-V is off by a mean of 0.25 eV (2.1%), which passes the limit of 3% that was set beforehand, as do its trends."], "members": [{"member": "e⁻ + SnCp2 → SnCp⁺ + Cp + 2 e⁻ (X = Cp)", "ωB97M-V": 7.82, "PBE0-D3(BJ)": 7.85, "r²SCAN-D4": 7.82, "B2GP-PLYP-D3(BJ)": 7.98}, {"member": "e⁻ + Sn(MeCp)2 → Sn(MeCp)⁺ + MeCp + 2 e⁻ (X = MeCp, methylcyclopentadienyl)", "ωB97M-V": 7.65, "PBE0-D3(BJ)": 7.65, "r²SCAN-D4": 7.6, "B2GP-PLYP-D3(BJ)": 7.83}, {"member": "e⁻ + Sn(allyl)2 → Sn(allyl)⁺ + allyl + 2 e⁻ (X = allyl, allyl)", "ωB97M-V": 8.16, "PBE0-D3(BJ)": 8.11, "r²SCAN-D4": 8.05, "B2GP-PLYP-D3(BJ)": 8.17, "CCSD(T)": 8.28}, {"member": "e⁻ + SnH2 → SnH⁺ + H + 2 e⁻ (X = H)", "ωB97M-V": 9.85, "PBE0-D3(BJ)": 9.85, "r²SCAN-D4": 9.99, "B2GP-PLYP-D3(BJ)": 9.76, "CCSD(T)": 9.89}, {"member": "e⁻ + SnMe2 → SnMe⁺ + CH3 + 2 e⁻ (X = Me)", "ωB97M-V": 9.09, "PBE0-D3(BJ)": 9.08, "r²SCAN-D4": 9.03, "B2GP-PLYP-D3(BJ)": 9.04, "CCSD(T)": 9.14}, {"member": "e⁻ + SnEt2 → SnEt⁺ + C2H5 + 2 e⁻ (X = Et)", "ωB97M-V": 8.81, "PBE0-D3(BJ)": 8.78, "r²SCAN-D4": 8.72, "B2GP-PLYP-D3(BJ)": 8.78, "CCSD(T)": 8.9}, {"member": "e⁻ + Sn(vinyl)2 → Sn(vinyl)⁺ + C2H3 + 2 e⁻ (X = vinyl, vinyl)", "ωB97M-V": 9.49, "PBE0-D3(BJ)": 9.46, "r²SCAN-D4": 9.4, "B2GP-PLYP-D3(BJ)": 9.51, "CCSD(T)": 9.55}, {"member": "e⁻ + Sn(SiH3)2 → Sn(SiH3)⁺ + SiH3 + 2 e⁻ (X = SiH3, silyl)", "ωB97M-V": 9.33, "PBE0-D3(BJ)": 9.36, "r²SCAN-D4": 9.35, "B2GP-PLYP-D3(BJ)": 9.33, "CCSD(T)": 9.33}, {"member": "e⁻ + SnF2 → SnF⁺ + F + 2 e⁻ (X = F)", "ωB97M-V": 12.44, "PBE0-D3(BJ)": 12.38, "r²SCAN-D4": 12.6, "B2GP-PLYP-D3(BJ)": 12.42, "CCSD(T)": 12.5}, {"member": "e⁻ + SnCl2 → SnCl⁺ + Cl + 2 e⁻ (X = Cl)", "ωB97M-V": 11.07, "PBE0-D3(BJ)": 11.11, "r²SCAN-D4": 11.21, "B2GP-PLYP-D3(BJ)": 11.03, "CCSD(T)": 11.06}, {"member": "e⁻ + SnBr2 → SnBr⁺ + Br + 2 e⁻ (X = Br)", "ωB97M-V": 10.34, "PBE0-D3(BJ)": 10.48, "r²SCAN-D4": 10.58, "B2GP-PLYP-D3(BJ)": 10.41, "CCSD(T)": 10.39}, {"member": "e⁻ + SnI2 → SnI⁺ + I + 2 e⁻ (X = I)", "ωB97M-V": 9.54, "PBE0-D3(BJ)": 9.71, "r²SCAN-D4": 9.73, "B2GP-PLYP-D3(BJ)": 9.64, "CCSD(T)": 9.54}, {"member": "e⁻ + Sn(NH2)2 → Sn(NH2)⁺ + NH2 + 2 e⁻ (X = NH2, amido)", "ωB97M-V": 9.8, "PBE0-D3(BJ)": 9.75, "r²SCAN-D4": 9.78, "B2GP-PLYP-D3(BJ)": 9.77, "CCSD(T)": 9.84}, {"member": "e⁻ + Sn(NMe2)2 → Sn(NMe2)⁺ + NMe2 + 2 e⁻ (X = NMe2, dimethylamido)", "ωB97M-V": 8.84, "PBE0-D3(BJ)": 8.76, "r²SCAN-D4": 8.75, "B2GP-PLYP-D3(BJ)": 8.82, "CCSD(T)": 8.93}, {"member": "e⁻ + Sn(NEtMe)2 → Sn(NEtMe)⁺ + NEtMe + 2 e⁻ (X = NEtMe, ethylmethylamido)", "ωB97M-V": 8.63, "PBE0-D3(BJ)": 8.53, "r²SCAN-D4": 8.51, "B2GP-PLYP-D3(BJ)": 8.65}, {"member": "e⁻ + Sn(hmds)2 → Sn(hmds)⁺ + hmds + 2 e⁻ (X = hmds, bis(trimethylsilyl)amido)", "ωB97M-V": 9.12, "PBE0-D3(BJ)": 8.97, "r²SCAN-D4": 8.87, "B2GP-PLYP-D3(BJ)": 9.19}, {"member": "e⁻ + Sn(OH)2 → Sn(OH)⁺ + OH + 2 e⁻ (X = OH, hydroxo)", "ωB97M-V": 10.76, "PBE0-D3(BJ)": 10.72, "r²SCAN-D4": 10.84, "B2GP-PLYP-D3(BJ)": 10.76, "CCSD(T)": 10.86}, {"member": "e⁻ + Sn(OMe)2 → Sn(OMe)⁺ + OCH3 + 2 e⁻ (X = OMe, methoxo)", "ωB97M-V": 9.88, "PBE0-D3(BJ)": 9.79, "r²SCAN-D4": 9.84, "B2GP-PLYP-D3(BJ)": 9.91, "CCSD(T)": 10.03}, {"member": "e⁻ + Sn(OtBu)2 → Sn(OtBu)⁺ + OtBu + 2 e⁻ (X = OtBu, tert-butoxo)", "ωB97M-V": 9.8, "PBE0-D3(BJ)": 9.67, "r²SCAN-D4": 9.7, "B2GP-PLYP-D3(BJ)": 9.82}, {"member": "e⁻ + Sn(SH)2 → Sn(SH)⁺ + SH + 2 e⁻ (X = SH, sulfanyl)", "ωB97M-V": 10.08, "PBE0-D3(BJ)": 10.15, "r²SCAN-D4": 10.21, "B2GP-PLYP-D3(BJ)": 10.09, "CCSD(T)": 10.1}, {"member": "e⁻ + Sn(O2CH)2 → Sn(O2CH)⁺ + O2CH + 2 e⁻ (X = O2CH, formato)", "ωB97M-V": 11.18, "PBE0-D3(BJ)": 11.0, "r²SCAN-D4": 11.03, "B2GP-PLYP-D3(BJ)": 11.27, "CCSD(T)": 11.29}, {"member": "e⁻ + Sn(OAc)2 → Sn(OAc)⁺ + OAc + 2 e⁻ (X = OAc, acetato)", "ωB97M-V": 10.81, "PBE0-D3(BJ)": 10.57, "r²SCAN-D4": 10.57, "B2GP-PLYP-D3(BJ)": 10.73}, {"member": "e⁻ + Sn(acac)2 → Sn(acac)⁺ + acac + 2 e⁻ (X = acac, acetylacetonato)", "ωB97M-V": 9.23, "PBE0-D3(BJ)": 9.09, "r²SCAN-D4": 9.22, "B2GP-PLYP-D3(BJ)": 9.3}, {"member": "e⁻ + Sn(Me-amd)2 → Sn(Me-amd)⁺ + Me-amd + 2 e⁻ (X = Me-amd, N,N'-dimethylacetamidinato)", "ωB97M-V": 8.73, "PBE0-D3(BJ)": 8.65, "r²SCAN-D4": 8.69, "B2GP-PLYP-D3(BJ)": 8.86}, {"member": "e⁻ + Sn(dmae)2 → Sn(dmae)⁺ + dmae + 2 e⁻ (X = dmae, 2-dimethylaminoethoxo)", "ωB97M-V": 9.47, "PBE0-D3(BJ)": 9.18, "r²SCAN-D4": 9.14, "B2GP-PLYP-D3(BJ)": 9.52}, {"member": "e⁻ + Sn(dmamp)2 → Sn(dmamp)⁺ + dmamp + 2 e⁻ (X = dmamp, 1-dimethylamino-2-methyl-2-propoxo)", "ωB97M-V": 9.41, "PBE0-D3(BJ)": 9.07, "r²SCAN-D4": 9.03, "B2GP-PLYP-D3(BJ)": 9.43}], "agreement": {"margin": 0.05, "all methods": {"on_each_member's_sign": {"agree": 26, "disagree": 0}, "on_each_pair's_order": {"agree": 301, "disagree": 9, "too_close_to_tell": 15}}, "PBE0-D3(BJ) against ωB97M-V": {"on_each_member's_sign": {"agree": 26, "disagree": 0}, "on_each_pair's_order": {"agree": 307, "disagree": 3, "too_close_to_tell": 15}, "mean_difference": -0.0619, "mean_absolute_difference_as_percent_of_the_mean_size": 1.0, "mean_absolute_difference_in_changes_between_members_as_percent_of_their_mean_size": 10.9}, "r²SCAN-D4 against ωB97M-V": {"on_each_member's_sign": {"agree": 26, "disagree": 0}, "on_each_pair's_order": {"agree": 305, "disagree": 5, "too_close_to_tell": 15}, "mean_difference": -0.0412, "mean_absolute_difference_as_percent_of_the_mean_size": 1.3, "mean_absolute_difference_in_changes_between_members_as_percent_of_their_mean_size": 14.6}, "B2GP-PLYP-D3(BJ) against ωB97M-V": {"on_each_member's_sign": {"agree": 26, "disagree": 0}, "on_each_pair's_order": {"agree": 313, "disagree": 1, "too_close_to_tell": 11}, "mean_difference": 0.0265, "mean_absolute_difference_as_percent_of_the_mean_size": 0.6, "mean_absolute_difference_in_changes_between_members_as_percent_of_their_mean_size": 6.4}, "CCSD(T) against ωB97M-V": {"on_each_member's_sign": {"agree": 16, "disagree": 0}, "on_each_pair's_order": {"agree": 116, "disagree": 0, "too_close_to_tell": 4}, "mean_difference": 0.0606, "mean_absolute_difference_as_percent_of_the_mean_size": 0.6, "mean_absolute_difference_in_changes_between_members_as_percent_of_their_mean_size": 4.5}}}, {"quantity": "the threshold at 0 K of dissociative attachment, with the electron on what remains, in eV", "methods_and_checks": ["A threshold is the least energy that an electron has to bring for the parts at rest, with no barrier or resonance calculated, and a negative one means that the step gives out energy. Single points in PySCF, in a triple-zeta basis with diffuse functions (quadruple zeta for CCSD(T)), on ωB97X-D3(BJ) structures, with a shared spin–orbit shift and, unless the value is vertical, zero-point energy. A member may never have been made. Each ion has the lowest form that any start reached. Other isomers weren't searched for, and may lie lower. Thresholds of attachment aren't checked against measurements."], "members": [{"member": "e⁻ + SnCp2 → SnCp⁻ (rearranged) + Cp (X = Cp)", "note": "SnCp⁻ has 2 stretched or broken Sn–C bonds (3.60 Å). So this value isn't comparable with an intact ion's.", "ωB97M-V": 1.92, "PBE0-D3(BJ)": 1.84, "r²SCAN-D4": 1.68, "B2GP-PLYP-D3(BJ)": 2.11}, {"member": "e⁻ + Sn(MeCp)2 → Sn(MeCp)⁻ (rearranged) + MeCp (X = MeCp, methylcyclopentadienyl)", "note": "Sn(MeCp)⁻ has 2 stretched or broken Sn–C bonds (3.62, 3.63 Å). So this value isn't comparable with an intact ion's.", "ωB97M-V": 1.91, "PBE0-D3(BJ)": 1.8, "r²SCAN-D4": 1.61, "B2GP-PLYP-D3(BJ)": 2.12}, {"member": "e⁻ + Sn(allyl)2 → Sn(allyl)⁻ (rearranged) + allyl (X = allyl, allyl)", "note": "Sn(allyl)⁻ has 2 stretched or broken Sn–C bonds (3.11, 4.03 Å). So this value isn't comparable with an intact ion's.", "ωB97M-V": 1.14, "PBE0-D3(BJ)": 0.99, "r²SCAN-D4": 0.81, "B2GP-PLYP-D3(BJ)": 1.18, "CCSD(T)": 1.14}, {"member": "e⁻ + SnH2 → SnH⁻ + H (X = H)", "ωB97M-V": 1.5, "PBE0-D3(BJ)": 1.28, "r²SCAN-D4": 1.2, "B2GP-PLYP-D3(BJ)": 1.41, "CCSD(T)": 1.41}, {"member": "e⁻ + SnMe2 → SnMe⁻ + CH3 (X = Me)", "ωB97M-V": 1.54, "PBE0-D3(BJ)": 1.36, "r²SCAN-D4": 1.12, "B2GP-PLYP-D3(BJ)": 1.47, "CCSD(T)": 1.44}, {"member": "e⁻ + SnEt2 → SnEt⁻ + C2H5 (X = Et)", "ωB97M-V": 1.28, "PBE0-D3(BJ)": 1.09, "r²SCAN-D4": 0.83, "B2GP-PLYP-D3(BJ)": 1.24, "CCSD(T)": 1.22}, {"member": "e⁻ + Sn(vinyl)2 → Sn(vinyl)⁻ + C2H3 (X = vinyl, vinyl)", "ωB97M-V": 1.81, "PBE0-D3(BJ)": 1.61, "r²SCAN-D4": 1.36, "B2GP-PLYP-D3(BJ)": 1.84, "CCSD(T)": 1.73}, {"member": "e⁻ + Sn(SiH3)2 → Sn(SiH3)⁻ + SiH3 (X = SiH3, silyl)", "ωB97M-V": 0.73, "PBE0-D3(BJ)": 0.61, "r²SCAN-D4": 0.37, "B2GP-PLYP-D3(BJ)": 0.76, "CCSD(T)": 0.61}, {"member": "e⁻ + SnF2 → SnF⁻ + F (X = F)", "ωB97M-V": 4.16, "PBE0-D3(BJ)": 3.94, "r²SCAN-D4": 4.03, "B2GP-PLYP-D3(BJ)": 4.16, "CCSD(T)": 4.15}, {"member": "e⁻ + SnCl2 → SnCl⁻ + Cl (X = Cl)", "ωB97M-V": 2.61, "PBE0-D3(BJ)": 2.54, "r²SCAN-D4": 2.52, "B2GP-PLYP-D3(BJ)": 2.6, "CCSD(T)": 2.53}, {"member": "e⁻ + SnBr2 → SnBr⁻ + Br (X = Br)", "ωB97M-V": 1.87, "PBE0-D3(BJ)": 1.93, "r²SCAN-D4": 1.92, "B2GP-PLYP-D3(BJ)": 2.0, "CCSD(T)": 1.86}, {"member": "e⁻ + SnI2 → SnI⁻ + I (X = I)", "ωB97M-V": 1.04, "PBE0-D3(BJ)": 1.16, "r²SCAN-D4": 1.08, "B2GP-PLYP-D3(BJ)": 1.26, "CCSD(T)": 1.03}, {"member": "e⁻ + Sn(NH2)2 → Sn(NH2)⁻ + NH2 (X = NH2, amido)", "ωB97M-V": 2.7, "PBE0-D3(BJ)": 2.5, "r²SCAN-D4": 2.39, "B2GP-PLYP-D3(BJ)": 2.7, "CCSD(T)": 2.63}, {"member": "e⁻ + Sn(NMe2)2 → Sn(NMe2)⁻ + NMe2 (X = NMe2, dimethylamido)", "ωB97M-V": 1.89, "PBE0-D3(BJ)": 1.7, "r²SCAN-D4": 1.58, "B2GP-PLYP-D3(BJ)": 1.99, "CCSD(T)": 1.96}, {"member": "e⁻ + Sn(NEtMe)2 → Sn(NEtMe)⁻ + NEtMe (X = NEtMe, ethylmethylamido)", "ωB97M-V": 1.89, "PBE0-D3(BJ)": 1.69, "r²SCAN-D4": 1.57, "B2GP-PLYP-D3(BJ)": 2.0}, {"member": "e⁻ + Sn(hmds)2 → Sn(hmds)⁻ + hmds (X = hmds, bis(trimethylsilyl)amido)", "ωB97M-V": 2.32, "PBE0-D3(BJ)": 2.14, "r²SCAN-D4": 1.91, "B2GP-PLYP-D3(BJ)": 2.48}, {"member": "e⁻ + Sn(OH)2 → Sn(OH)⁻ + OH (X = OH, hydroxo)", "ωB97M-V": 3.29, "PBE0-D3(BJ)": 3.08, "r²SCAN-D4": 3.08, "B2GP-PLYP-D3(BJ)": 3.31, "CCSD(T)": 3.28}, {"member": "e⁻ + Sn(OMe)2 → Sn(OMe)⁻ + OCH3 (X = OMe, methoxo)", "ωB97M-V": 2.58, "PBE0-D3(BJ)": 2.34, "r²SCAN-D4": 2.3, "B2GP-PLYP-D3(BJ)": 2.7, "CCSD(T)": 2.66}, {"member": "e⁻ + Sn(OtBu)2 → Sn(OtBu)⁻ + OtBu (X = OtBu, tert-butoxo)", "ωB97M-V": 2.68, "PBE0-D3(BJ)": 2.44, "r²SCAN-D4": 2.39, "B2GP-PLYP-D3(BJ)": 2.83}, {"member": "e⁻ + Sn(SH)2 → Sn(SH)⁻ + SH (X = SH, sulfanyl)", "ωB97M-V": 1.96, "PBE0-D3(BJ)": 1.92, "r²SCAN-D4": 1.84, "B2GP-PLYP-D3(BJ)": 2.01, "CCSD(T)": 1.9}, {"member": "e⁻ + Sn(O2CH)2 → Sn(O2CH)⁻ (rearranged) + O2CH (X = O2CH, formato)", "note": "Sn(O2CH)⁻ has 1 stretched or broken Sn–O bond (3.36 Å). So this value isn't comparable with an intact ion's.", "ωB97M-V": 3.38, "PBE0-D3(BJ)": 3.05, "r²SCAN-D4": 2.96, "B2GP-PLYP-D3(BJ)": 3.46, "CCSD(T)": 3.43}, {"member": "e⁻ + Sn(OAc)2 → Sn(OAc)⁻ (rearranged) + OAc (X = OAc, acetato)", "note": "Sn(OAc)⁻ has 1 stretched or broken Sn–O bond (3.32 Å). So this value isn't comparable with an intact ion's.", "ωB97M-V": 3.5, "PBE0-D3(BJ)": 3.12, "r²SCAN-D4": 3.03, "B2GP-PLYP-D3(BJ)": 3.39}, {"member": "e⁻ + Sn(acac)2 → Sn(acac)⁻ + acac (X = acac, acetylacetonato)", "note": "The singlet of Sn(acac)⁻ lies too close to its triplet to be sure of its spin.", "ωB97M-V": 3.22, "PBE0-D3(BJ)": 2.92, "r²SCAN-D4": 2.92, "B2GP-PLYP-D3(BJ)": 3.37}, {"member": "e⁻ + Sn(Me-amd)2 → Sn(Me-amd)⁻ (rearranged) + Me-amd (X = Me-amd, N,N'-dimethylacetamidinato)", "note": "Sn(Me-amd)⁻ has 1 stretched or broken Sn–N bond (3.16 Å). So this value isn't comparable with an intact ion's. The methods disagree on the spin of Sn(Me-amd)⁻: the singlet is lower in B2GP-PLYP-D3(BJ), by up to 0.02 eV. The relaxed Sn(Me-amd)⁻ is taken as the triplet in every method.", "ωB97M-V": 3.06, "PBE0-D3(BJ)": 2.85, "r²SCAN-D4": 2.73, "B2GP-PLYP-D3(BJ)": 3.23}, {"member": "e⁻ + Sn(dmae)2 → Sn(dmae)⁻ (rearranged) + dmae (X = dmae, 2-dimethylaminoethoxo)", "note": "Sn(dmae)⁻ has 1 stretched or broken Sn–N bond (4.77 Å). So this value isn't comparable with an intact ion's.", "ωB97M-V": 3.78, "PBE0-D3(BJ)": 3.39, "r²SCAN-D4": 3.24, "B2GP-PLYP-D3(BJ)": 3.98}, {"member": "e⁻ + Sn(dmamp)2 → Sn(dmamp)⁻ (rearranged) + dmamp (X = dmamp, 1-dimethylamino-2-methyl-2-propoxo)", "note": "Sn(dmamp)⁻ has 1 stretched or broken Sn–N bond (5.06 Å). So this value isn't comparable with an intact ion's.", "ωB97M-V": 3.67, "PBE0-D3(BJ)": 3.25, "r²SCAN-D4": 3.1, "B2GP-PLYP-D3(BJ)": 3.86}], "agreement": {"margin": 0.05, "all methods": {"on_each_member's_sign": {"agree": 26, "disagree": 0}, "on_each_pair's_order": {"agree": 292, "disagree": 17, "too_close_to_tell": 16}}, "PBE0-D3(BJ) against ωB97M-V": {"on_each_member's_sign": {"agree": 26, "disagree": 0}, "on_each_pair's_order": {"agree": 303, "disagree": 3, "too_close_to_tell": 19}, "mean_difference": -0.188, "mean_absolute_difference_as_percent_of_the_mean_size": 8.5, "mean_absolute_difference_in_changes_between_members_as_percent_of_their_mean_size": 12.7}, "r²SCAN-D4 against ωB97M-V": {"on_each_member's_sign": {"agree": 26, "disagree": 0}, "on_each_pair's_order": {"agree": 298, "disagree": 6, "too_close_to_tell": 21}, "mean_difference": -0.302, "mean_absolute_difference_as_percent_of_the_mean_size": 13.1, "mean_absolute_difference_in_changes_between_members_as_percent_of_their_mean_size": 16.0}, "B2GP-PLYP-D3(BJ) against ωB97M-V": {"on_each_member's_sign": {"agree": 26, "disagree": 0}, "on_each_pair's_order": {"agree": 301, "disagree": 3, "too_close_to_tell": 21}, "mean_difference": 0.0781, "mean_absolute_difference_as_percent_of_the_mean_size": 4.3, "mean_absolute_difference_in_changes_between_members_as_percent_of_their_mean_size": 10.5}, "CCSD(T) against ωB97M-V": {"on_each_member's_sign": {"agree": 16, "disagree": 0}, "on_each_pair's_order": {"agree": 114, "disagree": 1, "too_close_to_tell": 5}, "mean_difference": -0.0313, "mean_absolute_difference_as_percent_of_the_mean_size": 2.7, "mean_absolute_difference_in_changes_between_members_as_percent_of_their_mean_size": 6.4}}}]}